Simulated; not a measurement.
{"fragment": "Mo((CH3)3CN)2(CH3NCH2)(N(CH3)2)", "formula": "MoC12H29N4", "covered_by": "Si*, 25 in the cell, or 14.3 a nm²", "face": "Mo(110)", "about": "Part of a network of reactions for the thermal atomic layer deposition of Mo on itself. The slab was cut from the crystal at rev-vdW-DF2's lattice (a = 3.149 Å), and is 6.7 Å thick, with its lowest 50% of atoms held. In rev-vdW-DF2's tests of this slab with Cl, CO and an adatom, a finer k-mesh than the energies' moved an energy of adsorption by up to 0.03 eV (1.5%), a wider cell (where the site was the same) by 0.02 eV (0.8%), and more held layers by 0.02 eV (0.9%), where the percentages are of those energies' mean size. ", "method": "Plane-wave PAW DFT in our DFT code. rev-vdW-DF2 made the structures and vibrations, from starts that learned potentials proposed, and r²SCAN+rVV10, optB88-vdW and RPBE are single points on those structures. optB88-vdW is close kin to rev-vdW-DF2, so their agreement shows little. RPBE has no dispersion, so it binds large fragments too weakly, to the slab and to each other. A star marks what is adsorbed. Energies are electronic, with no zero-point energy unless they say so. PET-MAD ran with D3 dispersion. The slab is Mo100, with its lowest 50 atoms held, in a cell of 1.75 nm² by 27.5 Å, with a dipole correction. Its k-mesh is 2×2 shifted for structures and 3×3 for energies, which are extrapolated from a Gaussian smearing of 0.2 eV. Each energy had a search for lower electronic states. rev-vdW-DF2's also tested for a magnet, and the other methods have spin only where it found one. In a bond or a structure the slab's atoms are marked (s) and the layer's (l), and z is from the slab's highest atom under the layer alone. Atoms count as bonded within 1.22 times the sum of their covalent radii plus 0.1 Å, and hollows of different stacking aren't told apart. Wavenumbers are with the slab held still, so by the reduced mass the stretch of a bond to one of its atoms is too low, by up to about half where that atom is much the lighter. The layer is held still too, so the stretch of a heavy atom's bond to one of its light atoms can be several times too low. The layer serves as the surface. Its atoms stay near their places in the lowest arrangement found in which all touch the slab, and none of the slab's moves by over about 1.8 Å. Each energy is taken against that layer alone. Whatever the equation names is added to the whole layer. Whether such a layer would form, or last at a process's temperature, isn't tested here.", "the_layer_alone_in_rev-vdW-DF2": {"copies_by_their_bonds": {"Si to 3 Mo": 17, "Si to 4 Mo": 5, "Si to 2 Mo": 3}, "contacts_of_bonding_length_between_copies": {"Si–Si": 42}}, "known_errors": ["Against 9 binding energies of H, O and small molecules on Ru, Rh and Ir, derived from measurements, the mean absolute error was 0.33 eV (29% of the mean size) in rev-vdW-DF2, 0.49 (43%) in r²SCAN+rVV10, 0.33 (29%) in optB88-vdW and 0.29 (25%) in RPBE. In rev-vdW-DF2, all of them were too strong. RPBE's error is mostly that of NH₃ and two alkanes, which it binds too weakly or not at all. In rev-vdW-DF2, 7 differences between them of over 0.2 eV (0.61 on average) were 25% off, and 100% had the right sign. So rev-vdW-DF2 missed our pass mark (0.2 eV and 25%, with differences under 50% off and 85% right in sign). Trends between faces are barely tested. No measured case had a halogen, a precursor or a large ligand, or was on Mo or a compound.", "In all 26 whole reactions that were checked against tabulated enthalpies (of metal halides, carbonyls and RuO₄), all four methods put the way from the gaseous precursor to the film too far uphill, by a mean 1.6 to 1.9 eV a molecule (47% to 57% of the mean size). Their spread doesn't show this error, and how it's shared among the steps is unknown.", "That check is of clean faces. Among spectators only two values were checked, water's binding among O on Ru and CO's barrier to burning among O on Rh (with 0.44 of a layer, against the measured 0.5), and the mean absolute error was 0.18 eV (20% of the mean size) in rev-vdW-DF2, 0.33 (37%) in r²SCAN+rVV10, 0.18 (21%) in optB88-vdW and 0.27 (30%) in RPBE. These are too few for a pass.", "A lower arrangement may exist. A fragment that is no step's reactant has seldom had such a start.", "Of 161 random states and tops on covered faces, a search twice as long from another seed found one lower by over 0.1 eV for 29 (18%), by 1.12 eV at most, and only a higher one for 25. It found one for 1 of the 2 that had none.", "In 14 random cases with no spin in the narrower cells, VASP's r²SCAN+rVV10 gave the saddles' heights over their two ends within 0.008 eV of this program's on average (1.0% of their mean size), and 0.04 eV at worst."], "search": "The learned potential PET-MAD relaxed 112 starts, and then 96 changes to the lowest. Another learned potential relaxed the lowest again, with more starts. DFT relaxed 2 of the proposed structures.", "reaction": "Mo(solid) + 12 CH4(g) + 4 NH3(g) → Mo((CH3)3CN)2(CH3NCH2)(N(CH3)2)* + 15.5 H2(g)", "its_energy_eV": {"covered": {"rev-vdW-DF2": 8.46, "r²SCAN+rVV10": 9.46, "optB88-vdW": 8.0, "RPBE": 14.34, "range": "6.34 eV, 63% of their mean size (1.46 eV without RPBE)", "signs": "agree"}, "clean": {"rev-vdW-DF2": 5.64, "r²SCAN+rVV10": 6.57, "optB88-vdW": 5.25, "RPBE": 12.01}}, "rise_from_the_clean_face_eV": {"rev-vdW-DF2": 2.81, "r²SCAN+rVV10": 2.89, "optB88-vdW": 2.75, "RPBE": 2.32, "range": "0.57 eV, 21% of their mean size (0.14 eV without RPBE)", "signs": "agree"}, "in_rev-vdW-DF2": {"bonded": "Mo to 3 Si; C to 1 Si; N to 1 Si (×3)", "bonded_on_the_clean_face": "Mo to 4 Mo; C to 3 Mo; H to 1 Mo; N to 1 Mo (×3)", "bonds_to_the_slab_Å": {"Mo1–Si(l)": [2.47, 2.65, 3.09], "C2–Si(l)": [1.91], "N5–Si(l)": [1.86], "N23–Si(l)": [1.77], "N42–Si(l)": [1.88]}, "own_bonds_Å": {"Mo1–N5": 2.31, "C2–N5": 1.51, "N5–C6": 1.48, "C10–C14": 1.54, "C14–C15": 1.53, "C14–C19": 1.55, "Mo1–N23": 2.1, "C14–N23": 1.53, "C24–C28": 1.54, "C28–C29": 1.54, "C28–C33": 1.54, "Mo1–N37": 1.75, "C28–N37": 1.45, "Mo1–N42": 2.33, "C38–N42": 1.47, "N42–C43": 1.48}, "bader_charge_e": -2.25, "bader_charges_e": {"Mo1": 1.47, "C2": -0.39, "N5": -1.34, "C6": 0.29, "C10": 0.02, "C14": 0.32, "C15": 0.02, "C19": 0.01, "N23": -1.51, "C24": 0.02, "C28": 0.38, "C29": 0.03, "C33": 0.03, "N37": -0.99, "C38": 0.31, "N42": -1.33, "C43": 0.3}, "work_function_eV": {"the_layer_alone": 4.99, "with_it": 3.76}, "structure_Å": "Mo1 0.00 0.00 3.91; C2 0.39 -3.12 3.52; H3 0.99 -3.99 3.84; H4 -0.44 -2.99 4.21; N5 1.27 -1.89 3.54; C6 2.34 -2.06 4.55; H7 3.08 -1.27 4.41; H8 2.83 -3.03 4.42; H9 1.91 -1.99 5.56; C10 2.90 2.97 5.27; H11 3.29 3.23 6.26; H12 2.06 3.63 5.05; H13 3.70 3.19 4.54; C14 2.54 1.47 5.26; C15 1.66 1.15 6.47; H16 2.19 1.43 7.39; H17 1.44 0.07 6.52; H18 0.70 1.69 6.45; C19 3.88 0.72 5.49; H20 3.73 -0.28 5.91; H21 4.48 1.29 6.21; H22 4.47 0.64 4.57; N23 1.81 1.06 3.98; C24 -2.72 -2.26 5.77; H25 -2.44 -3.02 5.02; H26 -3.25 -2.77 6.59; H27 -3.42 -1.56 5.28; C28 -1.49 -1.51 6.31; C29 -0.50 -2.51 6.95; H30 0.37 -1.98 7.37; H31 -1.00 -3.05 7.76; H32 -0.14 -3.25 6.22; C33 -1.93 -0.53 7.42; H34 -2.79 0.06 7.10; H35 -2.23 -1.11 8.31; H36 -1.11 0.14 7.70; N37 -0.84 -0.80 5.23; C38 -0.59 3.20 4.81; H39 -0.48 3.12 5.91; H40 -1.24 4.07 4.59; H41 0.39 3.37 4.36; N42 -1.18 1.97 4.28; C43 -2.46 1.77 5.01; H44 -2.24 1.76 6.08; H45 -3.15 2.61 4.80; H46 -2.94 0.83 4.72; Si(l) 1.78 -1.42 1.82; Si(l) -1.25 -0.89 1.98; Si(l) -1.44 1.67 2.44; Si(l) -0.23 -3.47 1.75; Si(l) 2.50 1.41 2.39"}, "doubts": ["Some of these results are doubtful; see the notes after them."], "notes_on_the_results": {"doubts": ["Mo((CH3)3CN)2(CH3NCH2)(N(CH3)2)* moves an atom of the slab or the layer by 1.46 Å, so it doesn't simply lie on the face as that was cut.", "In rev-vdW-DF2 1 of 2 starts of Mo((CH3)3CN)2(CH3NCH2)(N(CH3)2)* didn't stay as they were. The lowest of those moved an atom of the surface by 1.7 Å, 0.20 eV above the given state."]}, "run_times": ["a search for a fragment's layers with the learned potential PET-MAD (137 atoms): 3,176 s on 16 vCPUs (AMD EPYC).", "anneals by molecular dynamics, and relaxations with a learned potential, and not DFT, 3 runs (125 to 130 atoms): 106 to 159 s each on one shared H100.", "relaxations with a learned potential, and not DFT, 4 runs (125 to 171 atoms): 2 to 55 s each on one shared H100.", "rev-vdW-DF2 relaxation of a slab in our DFT code, 19 runs (125 to 171 atoms): 150 to 1,049 s each on 16 vCPUs (AMD EPYC, Intel Xeon).", "rev-vdW-DF2 single point on a slab in our DFT code, with a search for lower electronic states, 2 runs (125 atoms): 64 to 1,086 s each on 16 vCPUs (AMD EPYC, Intel Xeon).", "a search for a fragment's poses with the learned potential PET-MAD (171 atoms): 3,354 s on 16 vCPUs (Intel Xeon).", "a run of our DFT code that needed more memory, 2 runs (125 to 171 atoms): 304 to 550 s each on 16 vCPUs (AMD EPYC, Intel Xeon).", "rev-vdW-DF2 single point on a slab in our DFT code, with a search for lower electronic states, 2 runs (125 to 171 atoms): 283 to 366 s each on 32 vCPUs (AMD EPYC).", "r²SCAN+rVV10 single point on a slab in our DFT code, with a search for lower electronic states, 2 runs (125 to 171 atoms): 453 to 765 s each on 16 vCPUs (Intel Xeon).", "optB88-vdW single point on a slab in our DFT code, with a search for lower electronic states, 2 runs (125 to 171 atoms): 133 to 531 s each on 16 vCPUs (AMD EPYC, Intel Xeon).", "RPBE single point on a slab in our DFT code, with a search for lower electronic states, 2 runs (125 to 171 atoms): 109 to 172 s each on 16 vCPUs (AMD EPYC, Intel Xeon).", "rev-vdW-DF2 force constants of an adsorbate by finite differences in our DFT code, 8 runs (171 atoms): 1,600 to 5,073 s each on 16 vCPUs (AMD EPYC, Intel Xeon)."]}